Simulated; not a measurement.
{"formula": "Al2O3", "crystal": "Al2O3", "space_group": "R-3c", "property": "how much a point defect lowers the lattice thermal conductivity", "of": {"defect": "Ni between the atoms", "charge": 2, "unpaired_electrons": 2, "masses_amu": {"Ni": 58.7}, "1e20_per_cm3_as_percent_of_the_atoms": 0.085}, "series": ["Defects between the atoms in Al2O3, at a charge of +2, as scatterers of heat", "Ni between the atoms in Al2O3, at each charge, as a scatterer of heat", "Ni between the atoms in different crystals, at a charge of +2, as a scatterer of heat"], "method": {"programs": "VASP 6.6.1 for the forces, phono3py 4.13 for three-phonon scattering and the Boltzmann equation, FourPhonon 1.3 for four-phonon scattering, and our own scripts for the sum over the three lowest branches, isotope scattering (by Tamura's formula), relaxations, force constants and T-matrix", "steps": ["The defect's spin and starting structure were taken from a separate search of ours in VASP, among several structures. By that search's energies in r²SCAN, set against HSE06's band edges, this is its stable charge for Fermi levels from 0.99 to 4.65 eV above the valence-band top, in a gap of 8.11 eV.", "It was relaxed in r²SCAN in supercells of 80 and 160 sites, and from r²SCAN's structure in HSE06 and in PBEsol in 80, each at that method's own lattice constants, in a uniform background charge, with its spin held. Its distances and stretching constants are given for the large supercell in r²SCAN, and for the small one in the other two. ", "In each of those, force constants were calculated for the guest and its first neighbours, and for any far-moved or spin-bearing atoms and their neighbours, by moves of ±0.02 Å, with symmetry used for equivalent atoms. In r²SCAN's small supercell that was done for the nearest 15 atoms, out to about the second neighbours, and every method takes the outer ones' part from there. In r²SCAN's large supercell it was also done for 8 atoms at the ends of the bonds beyond those that the strain weakens most, and every method takes their part from there. HSE06 and PBEsol take the change from the small supercell to the large one from r²SCAN. Further out, to about 8 Å, the change in the force constants comes from the defect's strain and the pure crystal's third-order constants.", "Each phonon's rate of scattering is the T-matrix's, which holds to all orders for one defect in an endless crystal (after Mingo and others, 2010). It's averaged over the defect's orientations, multiplied by the concentration, and added to the phonon's other rates. A rate that is given for a frequency is a weighted mean over the phonons within about 12% of it, each scaled to it as the fourth power (or within about 20% and as the square, for the pure crystal's). So near a sharp resonance it can be far from the rate at that very frequency. Mass and bonds interfere, so their separate parts don't add up to the whole. A resonance here is a frequency at which one scattering channel's phase shift rises through an odd multiple of π/2, where that channel scatters as strongly as it can. It may be sharp or very broad, and is counted only if the shift goes on by at least 0.1π before it falls back. The shifts are found with the crystal's spectrum smoothed over about 0.2% of its highest frequency, so a resonance that needs a sharper feature of that spectrum, such as a flat band's edge, isn't counted. In 200 tests on coarser grids of frequencies and wavevectors, 96% gave the same result within 3%. In the others the lowest resonance moved by up to 60%, or was found on only one grid.", "The pure crystal was relaxed in each method, at 0 K and with no thermal expansion. HSE06's was relaxed in r²SCAN with the hybrid's change in the forces and stress added, as found in a supercell of 80 atoms.", "Its harmonic force constants come from moving each atom by ±0.02 Å, in r²SCAN in a supercell of 160 atoms. HSE06's and PBEsol's are those, plus the method's own difference from r²SCAN in 80 atoms. Each supercell has one k-point, away from Γ, and a cutoff of 420 eV. The dipoles' long-range part has VASP's Born charges in PBEsol, and the electronic permittivity in r²SCAN from our DFT code. It's multiplied by 1.01 in HSE06 and 0.92 in PBEsol, as fitted to their distant force constants.", "Its third- and fourth-order constants were fitted to the forces in small, randomly shaken supercells, in r²SCAN and in PBEsol. HSE06 has no fit of its own. It takes r²SCAN's, with the third order multiplied by 0.99, the ratio of the two methods' cubic forces in one shaken supercell.", "The conductivity is the lattice's alone, with three-phonon, four-phonon and natural isotope scattering, and is a mean over directions unless one is named. Relaxation times were summed over a mesh of 2,535 wavevectors, except in the three lowest branches, which our own script summed over 6,000 distinct ones that crowd towards Γ. There the three- and four-phonon rates are interpolated, with the three-phonon ones near Γ calculated on meshes two and four times as fine. For longer waves than were calculated, both are taken to fall as the square of the frequency. What the full solution of the Boltzmann equation adds to the relaxation times' result was taken from a mesh of 441 wavevectors, and the tunnelling between branches was added."], "known_error": "This method missed our pass mark against measurements at 300 K. For 11 impurities that give few free carriers, r²SCAN's added thermal resistivity is typically off by a factor of 1.6, either way, where the mark was 1.5. The worst three are off by 2.5 to 3, and the conductivity itself typically by 22%. Of 21 pairs of their samples that differ clearly, 15 are in the right order. A twelfth impurity gave no result. No oxide or interstitial is in that check. It's much worse for dopants that give free carriers. For five in Si, 3C-SiC and GaN, the measured added resistivity is typically four times r²SCAN's, and can be far more, probably because the carriers' own scattering is left out. So these values aren't those of a crystal with that many free carriers. The change in the force constants is cut off beyond the nearest atoms, in every method alike. Against r²SCAN's own forces for a frozen sound wave, on ten dopants, that put the bonds' part of the scattering off by about 10% in the middle of the acoustic band, and by a typical factor of 1.5 (2.7 at worst) at the lowest frequencies tested, either way. Against published calculations of 12 defects, r²SCAN's added resistivity is within 40% for nine. For three shallow dopants it's about two to four times smaller than theirs, which we haven't explained."}, "results": {"r²SCAN": {"mean_conductivity_at_300_K_without_free_carriers_W_per_m_K": {"pure": 38.8, "1e17 per cm³": 38.8, "1e18 per cm³": 38.7, "1e19 per cm³": 37.5, "1e20 per cm³": 30.1, "1e21 per cm³": 16.0}, "defects_per_cm3_that_lower_it_by": {"a tenth": 3.3e+19, "half": 5.5e+20}, "with_1e20_defects_per_cm3": {"fall_at_300_K_percent": 22, "added_thermal_resistivity_at_300_K_m_K_per_kW": 7.5, "conductivity_at_300_K_with_part_of_the_scattering_W_per_m_K": {"the change of the bonds alone, as if the guest had no mass": 32.0}, "other_conductivities_W_per_m_K": {"across c, at 300 K": {"pure": 38.9, "with_defects": 30.3}, "along c, at 300 K": {"pure": 38.7, "with_defects": 29.8}, "at 200 K": {"pure": 76.0, "with_defects": 51.0}, "at 400 K": {"pure": 26.5, "with_defects": 22.1}, "at 600 K": {"pure": 16.7, "with_defects": 15.0}, "with boundaries that limit free paths to 20 nm, at 300 K": {"pure": 13.3, "with_defects": 10.6}, "with boundaries that limit free paths to 100 nm, at 300 K": {"pure": 22.5, "with_defects": 16.8}, "with boundaries that limit free paths to 1000 nm, at 300 K": {"pure": 32.2, "with_defects": 24.0}}, "below_which_half_of_the_heat_is_carried_by_relaxation_times_at_300_K": {"frequency_THz": {"pure": 5.1}, "free_path_nm": {"pure": 53}}, "mean_scattering_rates_of_phonons_at_300_K_per_ns": {"2 THz": {"by_the_defects": 1.1, "by_their_bonds_alone": 0.77, "in_the_pure_crystal": 33}, "3 THz": {"by_the_defects": 5.9, "by_their_bonds_alone": 3.9, "in_the_pure_crystal": 75}, "4 THz": {"by_the_defects": 21, "by_their_bonds_alone": 13, "in_the_pure_crystal": 130}, "6 THz": {"by_their_bonds_alone": 89, "in_the_pure_crystal": 260}, "8 THz": {"by_the_defects": 180, "in_the_pure_crystal": 360}, "12 THz": {"by_their_bonds_alone": 180, "in_the_pure_crystal": 350}}}, "lowest_resonance": {"frequency_THz": 6.1}, "the_guest's_neighbours": [{"to": "6 O", "distance_Å": 1.97, "stretching_constant_eV_per_Å2": 8.1}, {"to": "2 Al", "distance_Å": 2.24, "stretching_constant_eV_per_Å2": 9.6}], "principal_stiffnesses_against_moving_that_atom_alone_eV_per_Å2": {"Ni": [22.6, 22.6, 31.7]}}, "HSE06": {"mean_conductivity_at_300_K_without_free_carriers_W_per_m_K": {"pure": 36.7, "1e17 per cm³": 36.7, "1e18 per cm³": 36.5, "1e19 per cm³": 35.5, "1e20 per cm³": 28.7, "1e21 per cm³": 15.4}, "defects_per_cm3_that_lower_it_by": {"a tenth": 3.5e+19, "half": 5.9e+20}, "with_1e20_defects_per_cm3": {"fall_at_300_K_percent": 22, "added_thermal_resistivity_at_300_K_m_K_per_kW": 7.5, "conductivity_at_300_K_with_part_of_the_scattering_W_per_m_K": {"the change of the bonds alone, as if the guest had no mass": 30.3}, "other_conductivities_W_per_m_K": {"across c, at 300 K": {"pure": 36.7, "with_defects": 28.9}, "along c, at 300 K": {"pure": 36.6, "with_defects": 28.4}, "at 200 K": {"pure": 71.3, "with_defects": 48.5}, "at 400 K": {"pure": 25.2, "with_defects": 21.1}, "at 600 K": {"pure": 15.9, "with_defects": 14.3}, "with boundaries that limit free paths to 20 nm, at 300 K": {"pure": 12.9, "with_defects": 10.3}, "with boundaries that limit free paths to 100 nm, at 300 K": {"pure": 21.5, "with_defects": 16.2}, "with boundaries that limit free paths to 1000 nm, at 300 K": {"pure": 30.5, "with_defects": 23.0}}, "below_which_half_of_the_heat_is_carried_by_relaxation_times_at_300_K": {"frequency_THz": {"pure": 5.1}, "free_path_nm": {"pure": 51}}, "mean_scattering_rates_of_phonons_at_300_K_per_ns": {"2 THz": {"by_the_defects": 1.2, "by_their_bonds_alone": 0.85, "in_the_pure_crystal": 35}, "3 THz": {"by_the_defects": 6.4, "by_their_bonds_alone": 4.4, "in_the_pure_crystal": 80}, "4 THz": {"by_the_defects": 23, "in_the_pure_crystal": 140}, "6 THz": {"in_the_pure_crystal": 280}, "8 THz": {"in_the_pure_crystal": 380}, "12 THz": {"in_the_pure_crystal": 380}}}, "lowest_resonance": {"frequency_THz": 6.1}, "the_guest's_neighbours": [{"to": "6 O", "distance_Å": 1.97, "stretching_constant_eV_per_Å2": 8.2}, {"to": "2 Al", "distance_Å": 2.24, "stretching_constant_eV_per_Å2": 9.6}], "principal_stiffnesses_against_moving_that_atom_alone_eV_per_Å2": {"Ni": [23.2, 23.2, 32.5]}}, "PBEsol": {"mean_conductivity_at_300_K_without_free_carriers_W_per_m_K": {"pure": 35.9, "1e17 per cm³": 35.9, "1e18 per cm³": 35.8, "1e19 per cm³": 34.7, "1e20 per cm³": 27.9, "1e21 per cm³": 14.8}, "defects_per_cm3_that_lower_it_by": {"a tenth": 3.4e+19, "half": 5.6e+20}, "with_1e20_defects_per_cm3": {"fall_at_300_K_percent": 22, "added_thermal_resistivity_at_300_K_m_K_per_kW": 7.9, "conductivity_at_300_K_with_part_of_the_scattering_W_per_m_K": {"the change of the bonds alone, as if the guest had no mass": 29.8}, "other_conductivities_W_per_m_K": {"across c, at 300 K": {"pure": 36.1, "with_defects": 28.2}, "along c, at 300 K": {"pure": 35.5, "with_defects": 27.3}, "at 200 K": {"pure": 69.5, "with_defects": 46.9}, "at 400 K": {"pure": 24.7, "with_defects": 20.6}, "at 600 K": {"pure": 15.6, "with_defects": 13.9}, "with boundaries that limit free paths to 20 nm, at 300 K": {"pure": 12.7, "with_defects": 10.2}, "with boundaries that limit free paths to 100 nm, at 300 K": {"pure": 21.2, "with_defects": 15.9}, "with boundaries that limit free paths to 1000 nm, at 300 K": {"pure": 29.9, "with_defects": 22.5}}, "below_which_half_of_the_heat_is_carried_by_relaxation_times_at_300_K": {"frequency_THz": {"pure": 5.0}, "free_path_nm": {"pure": 49}}, "mean_scattering_rates_of_phonons_at_300_K_per_ns": {"2 THz": {"in_the_pure_crystal": 36}, "3 THz": {"in_the_pure_crystal": 81}, "4 THz": {"in_the_pure_crystal": 140}, "6 THz": {"in_the_pure_crystal": 280}, "8 THz": {"in_the_pure_crystal": 360}, "12 THz": {"in_the_pure_crystal": 380}}}, "lowest_resonance": {"frequency_THz": 5.8}, "the_guest's_neighbours": [{"to": "6 O", "distance_Å": 1.98, "stretching_constant_eV_per_Å2": 7.4}, {"to": "2 Al", "distance_Å": 2.23, "stretching_constant_eV_per_Å2": 9.3}], "principal_stiffnesses_against_moving_that_atom_alone_eV_per_Å2": {"Ni": [20.5, 20.5, 29.3]}}}, "structure": {"host": {"cell_in_Å": {"r²SCAN": {"a": 4.754, "c": 12.98}, "HSE06": {"a": 4.751, "c": 12.973}, "PBEsol": {"a": 4.773, "c": 13.008}}, "sites_in_r²SCAN": [["Al", "12c", 0.0, 0.0, 0.1482], ["O", "18e", 0.3063, 0.0, 0.25]], "starting_structure": "a measured one from the Crystallography Open Database"}, "the_guest's_place_in_r²SCAN_as_fractions_of_the_cell": [0.667, 0.333, 0.333], "nearby_atoms_in_r²SCAN_in_Å_from_the_guest_with_x_along_a_and_y_in_the_plane_of_a_and_b": [["Ni", 0.0, 0.0, 0.0], ["O", 0.87, 1.38, 1.11], ["O", -1.63, 0.06, 1.11], ["O", 0.76, -1.44, 1.11], ["O", -0.87, -1.38, -1.11], ["O", -0.76, 1.44, -1.11], ["O", 1.63, -0.06, -1.11], ["Al", 0.0, 0.0, 2.24], ["Al", 0.0, 0.0, -2.24], ["Al", 2.43, 1.42, -0.25], ["Al", -2.44, 1.4, -0.25], ["Al", 0.01, -2.82, -0.25], ["Al", -2.43, -1.42, 0.25], ["Al", -0.01, 2.82, 0.25], ["Al", 2.44, -1.4, 0.25]]}, "notes": {"on all the methods": ["These values are for this defect alone, spread at random, with no clusters or precipitates. The higher concentrations may be far more than the crystal can dissolve.", "A charged defect comes with free carriers or with other defects that balance its charge, and their own scattering is left out, as is any heat that carriers conduct. For a shallow dopant, the free carriers can scatter more than the dopant does.", "The charge's pull on the ions is included only within the supercell. In 16 tests in r²SCAN, carrying it on to 11 Å by Coulomb's law typically raised the added resistivity by about 10% (from −4 to +21%), so it's probably a little low here, unless other charges screen that pull. The rates at the lowest frequencies typically rose by half, and at most nearly threefold, while some others fell. In 56 more tests it moved the lowest resonance by over 10% in about a tenth, and at most by a factor of two.", "Scattering by the defect's spin, or by its hopping between equivalent distortions, is left out.", "Spin–orbit coupling is left out.", "In r²SCAN, the added resistivity at 1e20 per cm³ changes by 0.29% without the finest mesh of wavevectors, by relaxation times, and by 0.2% if the second neighbours' own force constants come from the strain alone.", "One of the pure crystal's shear moduli can be found from its long waves in two ways, which elasticity requires to agree. As speeds of sound, they differ by 7% in r²SCAN, probably from errors in the supercell's most distant force constants. ", "The pure crystal's own force constants and scattering rates were calculated once beforehand, in 304 core-hours, which the runs below leave out.", "VASP prints its BRMIX warning once in a charged cell's first, rough run, since that starts from neutral atoms' density. That one is harmless."]}, "run_times": ["r²SCAN relaxation in VASP (81 atoms): 1,551 s on 16 vCPUs (AMD EPYC).", "r²SCAN force constants in VASP (81 atoms): 1,605 s on 16 vCPUs (Intel Xeon).", "the change in the force constants, and the supercell's stability, 5 runs: 2 s each on 4 vCPUs (AMD EPYC, Intel Xeon).", "r²SCAN relaxation in VASP, 2 runs (161 atoms): 799 to 3,929 s each on 32 vCPUs (AMD EPYC, Intel Xeon).", "r²SCAN force constants in VASP, 5 runs (161 atoms): 1,046 to 2,431 s each on 32 vCPUs (AMD EPYC, Intel Xeon).", "the T-matrix, and the Boltzmann equation in phono3py, 3 runs: 185 to 206 s each on 16 vCPUs (AMD EPYC, Intel Xeon).", "the scattering's phase shifts, for any resonances, 3 runs: 67 to 77 s each on 16 vCPUs (AMD EPYC).", "HSE06 relaxation in VASP (81 atoms): 1,288 s on 16 vCPUs (AMD EPYC).", "HSE06 single point, with the orbitals' phases, in VASP (81 atoms): 772 s on 16 vCPUs (AMD EPYC).", "HSE06 force constants in VASP, 3 runs (81 atoms): 1,951 to 3,171 s each on 16 vCPUs (AMD EPYC, Intel Xeon).", "PBEsol relaxation in VASP (81 atoms): 153 s on 16 vCPUs (Intel Xeon).", "PBEsol force constants in VASP (81 atoms): 845 s on 16 vCPUs (AMD EPYC)."]}